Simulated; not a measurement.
{"formula": "Sr5C4S", "space_group": "Cm", "property": "electric field gradients and quadrupole couplings", "method": {"name": "r²SCAN", "program": "dft", "known_error": "In our tests on 74 crystals, none a known magnet or with a U, 83 quadrupole couplings lay typically 10% from the measured ones, but small ones can be far off, and in four salts with nearly degenerate d orbitals Fe's Mössbauer splittings were mostly 1.6 to 3 times too large."}, "notes": ["The gradients are for atoms at rest. Vzz is the tensor's principal value of largest size. A coupling is the size of eQVzz/h, for the isotope's tabulated quadrupole moment Q (Stone, IAEA, INDC(NDS)-0833, 2021). A site's number counts its element's sites in the structure's order.", "The gradients are those of the magnetic state, whose order, uneven filling of the orbitals or slight distortion can give a site a gradient or an asymmetry that the structure's symmetry forbids. Where it makes a site's atoms differ, the largest is given. An NQR line leaves out the hyperfine field of that order, which would split it.", "The remaining notes are on the crystal's structure and ground state.", "r²SCAN can give a metal moments that are too large, or that the real one lacks, and can choose the wrong order."], "values": {"sites": {"Sr1": {"Vzz_1e21_V_per_m2": -8.21, "asymmetry": 0.68, "isotope": "87Sr", "quadrupole_coupling_size_MHz": 60.6, "highest_NQR_line_MHz": 9.7}, "Sr2": {"Vzz_1e21_V_per_m2": 7.58, "asymmetry": 0.22, "isotope": "87Sr", "quadrupole_coupling_size_MHz": 55.9, "highest_NQR_line_MHz": 9.29}, "Sr3": {"Vzz_1e21_V_per_m2": -14.2, "asymmetry": 0.5, "isotope": "87Sr", "quadrupole_coupling_size_MHz": 105, "highest_NQR_line_MHz": 17.1}, "Sr4": {"Vzz_1e21_V_per_m2": 4.16, "asymmetry": 0.47, "isotope": "87Sr", "quadrupole_coupling_size_MHz": 30.7, "highest_NQR_line_MHz": 5.02}, "Sr5": {"Vzz_1e21_V_per_m2": 5.77, "asymmetry": 0.54, "isotope": "87Sr", "quadrupole_coupling_size_MHz": 42.6, "highest_NQR_line_MHz": 6.93}, "C1": {"Vzz_1e21_V_per_m2": -6.58, "asymmetry": 0.03}, "C2": {"Vzz_1e21_V_per_m2": -6.6, "asymmetry": 0.08}, "C3": {"Vzz_1e21_V_per_m2": -6.2, "asymmetry": 0.05}, "C4": {"Vzz_1e21_V_per_m2": -6.62, "asymmetry": 0.0}, "S": {"Vzz_1e21_V_per_m2": -2.2, "asymmetry": 0.56, "Vzz_axis": "along b (towards a neighbouring Sr)", "isotope": "33S", "quadrupole_coupling_size_MHz": 3.69, "highest_NQR_line_MHz": 1.94}}}, "structure": {"cell": {"a": 13.492, "b": 5.764, "c": 9.52, "beta": 131.13}, "sites": [["Sr", "2a", 0, 0, 0], ["Sr", "2a", 0.1827, 0, 0.6134], ["Sr", "2a", 0.3758, 0, 0.2032], ["Sr", "2a", 0.5669, 0, 0.7649], ["Sr", "2a", 0.767, 0, 0.4044], ["C", "2a", 0.0198, 0, 0.7077], ["C", "2a", 0.1348, 0, 0.8668], ["C", "2a", 0.6259, 0, 0.5327], ["C", "2a", 0.7437, 0, 0.6881], ["S", "2a", 0.2744, 0, 0.4]], "relaxed_in": "r²SCAN", "starting_structure": "a calculated one from the Open Quantum Materials Database"}, "ground_state": {"method": "r²SCAN", "program": "dft", "energy_above_hull_meV_per_atom": 84, "magnetic_order": "antiferromagnetic"}, "notes_on_the_results": {"notes": ["By Löwdin's projections, S's p orbital along the axis of Vzz holds 1.62 electrons, and the two across it 1.60 each on average. These counts move charge from anions to cations, so they compare only between sites with like neighbours, and to about 0.03 electron. In our tests an imbalance of under 0.2 electron followed the gradient poorly.", "At Sr1, Sr2, Sr3, Sr4, Sr5, C1, C2, C3 and C4, a coarser mesh of k-points may change the gradient by up to a quarter, or by 0.04 × 10²¹ V/m² where it is small."]}, "run_times": {"this_property": ["r²SCAN single point with electric field gradients (20 atoms, 350 k-points, spin-polarised): 29 min on 32 vCPUs (Intel Xeon).", "r²SCAN single point with electric field gradients (20 atoms, 168 k-points, spin-polarised): 7.5 min on 16 vCPUs (AMD EPYC).", "r²SCAN single point (20 atoms, 168 k-points, spin-polarised): 9.3 min on 16 vCPUs (AMD EPYC).", "Together these used 20 vCPU-hours."]}}